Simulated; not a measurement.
{"formula": "BaSrTiO4", "space_group": "I4mm", "property": "effective masses", "method": {"name": "r²SCAN without spin–orbit coupling or phonons, as the bare bands' conductivity masses, averaged over each edge's carriers at 300 K", "program": "The DFT code and BoltzTraP2 26.3.1", "known_error": "In our tests against HSE06 with spin–orbit coupling, r²SCAN's mean masses were 8% off for the electrons of 12 semiconductors and 13% off for the holes of nine, which were mostly too light."}, "notes": ["A carrier's mass is the harmonic mean over directions.", "The distance to the next band is the least at one k-point, among the states within 0.1 eV of the edge.", "Values are capped at 50 mₑ. A heavier mass is only rough, and the interpolation's noise can make it far too light.", "Coordinates of k are in the reciprocal axes of the conventional cell.", "The remaining notes are on the crystal's structure and ground state.", "The gap in r²SCAN is typically 20 to 30% too narrow, by our tests."], "structure": {"cell": {"a": 3.95, "c": 13}, "sites": [["Ba", "2a", 0, 0, 0], ["Sr", "2a", 0, 0, 0.2888], ["Ti", "2a", 0, 0, 0.6498], ["O", "2a", 0, 0, 0.4952], ["O", "2a", 0, 0, 0.8003], ["O", "4b", 0, 0.5, 0.1524]], "relaxed_in": "r²SCAN", "starting_structure": "a calculated one from the Alexandria database"}, "values": {"electron_mass_mₑ": 0.71, "electron_masses_by_direction_mₑ": {"in the ab plane": 0.47, "along c": "over 50"}, "electron_density_of_states_mass_mₑ": 2.0, "effective_density_of_conduction_states_at_300_K_per_cm3": 7.1e+19, "conduction_bottom_at": "Γ", "distance_to_the_next_conduction_band_eV": 0.8, "hole_mass_mₑ": 2.1, "hole_masses_by_direction_mₑ": {"in the ab plane": 2.5, "along c": 1.6}, "hole_density_of_states_mass_mₑ": 7.0, "effective_density_of_valence_states_at_300_K_per_cm3": 4.7e+20, "valence_top_at": "near k = (0.27, 0, 0)", "distance_to_the_next_valence_band_eV": 0.02}, "ground_state": {"method": "r²SCAN", "program": "dft", "energy_above_hull_meV_per_atom": 24, "magnetic_order": "none"}, "notes_on_the_results": {"notes": ["Electrons, whose edge lies at Γ: 0.47 mₑ in the ab plane and 2300 along c, with a harmonic mean of 0.71. Their density-of-states mass, with all bands and valleys, is 2.01 mₑ. At the edge's own wavevector, the next band lies 0.89 eV higher. Among the states within 0.1 eV of the edge, that vertical distance falls to about 0.80 eV."]}, "run_times": {"this_property": ["r²SCAN single point with band energies, 7 runs (7 atoms, 100 k-points): from 7 s (bands at 2 k-points) to 25 s (bands at 320 k-points) on 4 vCPUs (AMD EPYC), summing to 1.9 min.", "BoltzTraP2, band interpolation and Boltzmann transport (7 atoms, 4 bands, 648 irreducible k-points): 32 s on 4 vCPUs (Intel Xeon).", "Together these used 9.5 vCPU-minutes."]}}